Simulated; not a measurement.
{"formula": "NaCaBeF5", "space_group": "C2/c", "property": "refractive index and optical absorption", "method": {"name": "r²SCAN by independent particles, moved to HSE06's gap, without excitons, local fields, phonons or spin–orbit coupling", "program": "dft", "known_error": "In our tests on 54 crystals with direct gaps over 1.2 eV, it missed the refractive index measured below the gap by 3% on average, while Abbe numbers were about a quarter too high, and absorption near the edge was often only half the measured."}, "notes": ["The onsets rest on HSE06's gap, which is too narrow in such halides, and leave out excitons, which lower a real edge and so take back part of that error. In our tests on five, that gap lay from 1.5 eV under the measured edge of absorption to 0.3 above it.", "The remaining notes are on the crystal's structure and ground state.", "The gap of a halide in r²SCAN is typically 25 to 35% too narrow, by our tests."], "values": {"refractive_index_at_long_wavelengths": 1.35, "electronic_permittivity": 1.83, "refractive_index_at_589_nm": 1.36, "refractive_index_at_589_nm_by_polarisation": {"along a": 1.35, "along b": 1.36, "perpendicular to the ab plane": 1.37}, "birefringence_at_long_wavelengths": 0.016, "birefringence_at_589_nm": 0.017, "abbe_number": 110, "onset_of_direct_absorption_at_1_per_μm_eV": 9.0, "onset_above_band_gap_eV": 0.13, "onset_of_direct_absorption_at_10_per_μm_eV": 10.02, "direct_absorption_at_589_nm_per_μm": 0, "efficiency_of_an_ideal_solar_cell_0.5_μm_thick_by_direct_absorption_percent": 0.0}, "structure": {"cell": {"a": 6.689, "b": 8.897, "c": 7.789, "beta": 110.99}, "sites": [["Na", "4e", 0, 0.3508, 0.25], ["Ca", "4a", 0, 0, 0], ["Be", "4e", 0, 0.6827, 0.25], ["F", "4e", 0, 0.1074, 0.25], ["F", "8f", 0.1266, 0.2127, 0.6641], ["F", "8f", 0.1502, 0.4241, 0.9001]], "relaxed_in": "r²SCAN", "starting_structure": "a calculated one from the Alexandria database"}, "ground_state": {"method": "r²SCAN", "program": "dft", "energy_above_hull_meV_per_atom": 63, "magnetic_order": "none"}, "notes_on_the_results": {"notes": ["Every transition is moved up by 1.37 eV, which makes the least direct gap 8.88 eV, as in HSE06. That is also its band gap.", "The transition across r²SCAN's least direct gap, at Γ, is weak: its Kane energy 2|p|²/m is 0.94 eV, as a mean over polarisations. The first transition at that point whose mean Kane energy is 1 eV or more lies 0.28 eV higher.", "Some polarisation reaches 1 per μm at 8.89 eV, and at 9.20 eV all of them do, a spread of 0.31 eV. The first polarisation lies at 3° from a and the last perpendicular to the ab plane, 87° apart.", "Up to 16 eV, the mean ε₂, smoothed by 0.1 eV, has peaks of 1.5 at 12.2 eV and 1.9 at 14.1 eV."]}, "run_times": {"this_property": ["HSE06 single point with band energies (16 atoms, 30 k-points, bands at 4 k-points): 16 s on 16 vCPUs (Intel Xeon).", "r²SCAN single point with independent-particle optics (16 atoms, 100 k-points, 123 bands, k·p interpolation between the k-points): 2.1 min on 4 vCPUs (Intel Xeon).", "r²SCAN single point with independent-particle optics (16 atoms, 100 k-points, 1 k-point for the optics, 49 empty bands): 39 s on 4 vCPUs (Intel Xeon).", "Together these used 15 vCPU-minutes."]}}